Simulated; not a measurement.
{"formula": "TiWCr", "space_group": "I4mm", "property": "optical response and colour of a metal", "method": {"name": "r²SCAN", "program": "dft", "known_error": "In our tests on 21 metals, its reflectance near 633 nm missed the measured one by 4 percentage points in the median, but by 19 to 28 in copper, TiN and AuAl₂, and in an earlier test by 38 in VN."}, "notes": ["The spectrum is that of independent particles, without local fields or spin–orbit coupling. The free electrons' damping isn't calculated, but taken as 0.1 eV. The transitions between bands are smeared by 0.1 eV, and their lifetimes, which would smooth peaks and dips, are left out.", "A reflectance is a flat surface's at normal incidence, and the colour is that of its mirror reflection in daylight. They and ε are means over polarisations. The film is free-standing and has that mean ε, and the sunlight is AM1.5G. The sphere is far smaller than the wavelength, and a value for a range is a mean over photon energy.", "These are the figures of the magnetic order that is given, and can change much with that order. The plasma energy and colour can be far off if the moments are false.", "The lowest plasmon is taken as the first energy at which ε₁ rises through zero with an ε₂ under 2, or under 5 if that zero is sharp. The strongest peak of energy loss can lie far higher. Over 8 eV ε₁ often grazes zero, so the plasmon can be many eV wide, and another zero could have counted. Its energy hasn't been tested against measurement.", "The remaining notes are on the crystal's structure and ground state.", "r²SCAN puts the magnetic metals Cr, Fe and Co too low in energy beside many of their compounds, so one that has been made can seem unstable, most of all where that element is among its competing phases."], "caution": "The crystal's structure or ground state is in some doubt; see the notes after the results.", "structure": {"cell": {"a": 3.042, "c": 9.393}, "sites": [["Ti", "2a", 0, 0, 0], ["W", "2a", 0, 0, 0.3141], ["Cr", "2a", 0, 0, 0.6682]], "relaxed_in": "r²SCAN", "starting_structure": "a calculated one from the Alexandria database"}, "values": {"unscreened_plasma_energy_of_free_electrons_eV": 5.48, "least_unscreened_plasma_energy_over_polarisations_eV": 3.82, "polarisation_of_plasmon_and_onset": "across c", "lowest_plasmon_eV": 12.23, "interband_onset_eV": null, "reflectance_percent": {"450 nm": 58, "550 nm": 58, "633 nm": 60, "650 nm": 60}, "permittivity_at_633_nm": {"ε1": 2.9, "ε2": 32}, "interband_ε2": {"0.5 eV": 41, "0.75 eV": 33, "1 eV": 26, "1.25 eV": 25, "1.5 eV": 35, "2 eV": 31, "3 eV": 24, "5 eV": 16}, "colour_CIELAB": {"L*": 81, "a*": 0, "b*": 0, "C*": 1}, "sunlight_absorbed_by_an_opaque_piece_percent": 39, "daylight_through_a_10_nm_film_percent": 14, "width_of_hyperbolic_range_eV": 0.0, "absorption_of_a_small_sphere_in_water_um2_per_um3": {"400 to 700 nm": 9.2, "700 to 1350 nm": 4.0}, "mean_interband_ε2_from_800_to_2500_nm": 31}, "ground_state": {"method": "r²SCAN", "program": "dft", "energy_above_hull_meV_per_atom": 122, "magnetic_order": "ferromagnetic", "kind_of_order_is_decided_in_this_method": false}, "notes_on_the_results": {"notes": ["The free electrons' plasma energy is 5.48 eV (6.1 across c and 3.8 along c). The plasmon is given for light polarised across c, where the crystal conducts best. That polarisation's ε₁ first rises through zero at 1.10 eV, but with an ε₂ of 24 that is too damped to count as a plasmon. The lowest zero that is sharp, or has little loss, is the plasmon at 12.23 eV.", "Up to 8 eV, the mean ε₂ of the transitions between bands has local peaks of 38 at 1.6 eV and 20 at 4.4 eV. For light polarised across c, the ε₂ of the transitions between bands is already over 1 at 0.3 eV, the lowest energy that is looked at, so no onset is given. A clear window, in which it stays under 1 just above the plasmon, is looked for only where the plasmon lies under 5 eV.", "At 633 nm, depending on the polarisation, it reflects 59% across c and 62% along c, a contrast of 3 points.", "The absorption of a small sphere of it in water has no strong, clear peak between 0.5 and 5 eV, but rises to 30 μm² per μm³ by 5 eV. The sphere's plasmon needs ε₁ near −3.5 and a small ε₂.", "From 2.55 eV to 3.27 eV, ε₁ is negative for one polarisation and positive for another, and that is the widest of several such stretches. But to count as hyperbolic it has to be larger in size than ε₂ in both, and no such range is 0.05 eV wide. Within that stretch it comes nearest at 2.86 eV, where ε is −3.0 + 25i across c and 2.9 + 24i along c.", "The remaining notes are on the crystal's structure and ground state.", "The magnetic order is undecided, since the lowest states are too close to rank with confidence. DFT often gives a metal weak moments that the real one lacks, so this one's may not be real."]}, "run_times": {"this_property": ["r²SCAN single point with independent-particle optics (3 atoms, 6,400 k-points, 3,200-point k-mesh for the optics, 51 bands, k·p interpolation between the k-points, spin-polarised): 3.1 min on 4 vCPUs (Intel Xeon)."]}}